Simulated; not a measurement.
{"formula": "Y3O4Br", "space_group": "Cmcm", "property": "orbital make-up of the electronic states", "method": {"name": "r²SCAN, with Löwdin's projections of the states", "program": "our DFT code", "known_error": "In our tests on 61 crystals, our DFT code and VASP agreed within 0.05 eV on a centre and 1 point on a share nine times in ten, but another choice of orbitals often changes a share by 10 to 60% of itself, and typically moves a centre by 0.1 eV, or by 0.3 for an early metal's d and 0.7 for a metal's p."}, "notes": ["Our DFT code projects the states on free atoms' orbitals, made orthogonal by Löwdin's method, and our own script averages over energy, so counts and shares are approximate.", "A shell's centre is the mean energy of the middle 80% of its filled states, over all its element's atoms, and its marks are the means around their 10% and 90% points. Its count includes its share of the bonds, so a formally empty shell has one too.", "What a shell has below the lowest energy that is counted, as in the 2s bands of N, O and F, is left out, so its count can be short.", "Energies are from the valence-band top, and states are counted down to −12 eV. A shell may have gaps between its marks, so its centre is a mean and needn't be a level. Weight in a distant band can pull a mark far out, and the centre too.", "The shares of the highest filled and the lowest empty state are means over any states that are degenerate with them. Those within 0.3 eV can differ, since a flatter band nearby can outweigh that state.", "The d shell of Y is wide enough to take in part of the neighbours' states, so its weight in the filled states can be too high.", "These states are calculated without spin–orbit coupling, which would split Br 4p.", "The remaining notes are on the crystal's structure and ground state.", "The gap in r²SCAN is typically 20 to 30% too narrow, by our tests."], "caution": "Some of these results are doubtful; see the notes after them.", "values": {"filled_shells": {"Y 4d": {"electrons_per_atom": 1.2, "centre_eV": -1.97, "lower_mark_eV": -2.9, "upper_mark_eV": -0.8}, "O 2p": {"electrons_per_atom": 4.9, "centre_eV": -1.39, "lower_mark_eV": -2.7, "upper_mark_eV": -0.4}, "Br 4p": {"electrons_per_atom": 5.4, "centre_eV": -1.75, "lower_mark_eV": -2.9, "upper_mark_eV": -0.5}}, "shares_within_0.3_eV_of_the_valence_band_top_percent": {"O 2p": 86, "Br 4p": 9, "Y 4d": 3, "the rest": 3}, "shares_within_0.3_eV_of_the_conduction_band_bottom_percent": {"Y 4d": 43, "O 2p": 4, "Br 4p": 1, "the rest": 53}, "shares_of_the_highest_filled_state_percent": {"O 2p": 96, "Y 4d": 1, "the rest": 3}, "shares_of_the_lowest_empty_state_percent": {"Y 4d": 20, "O 2p": 3, "the rest": 77}}, "structure": {"cell": {"a": 4.064, "b": 11.721, "c": 11.616}, "sites": [["Y", "4c", 0, 0.3819, 0.25], ["Y", "8f", 0, 0.3141, 0.603], ["O", "4c", 0, 0.5666, 0.25], ["O", "4c", 0, 0.809, 0.25], ["O", "8f", 0, 0.27, 0.0896], ["Br", "4a", 0, 0, 0]], "relaxed_in": "r²SCAN", "starting_structure": "a calculated one from the Materials Project"}, "ground_state": {"method": "r²SCAN", "program": "our DFT code", "energy_above_hull_meV_per_atom": 0, "magnetic_order": "none"}, "notes_on_the_results": {"notes": ["The rest of the states lies in shells that aren't named, such as most elements' outer s, or in no orbital, as between the atoms. At the conduction-band bottom it is so large that the named shells are a poor description. Most metals' empty p shells aren't projected on, so their neighbours' counts and shares take in part of that weight."]}, "run_times": {"this_property": ["Our DFT code, r²SCAN single point with density of states (16 atoms, 147 k-points, 1,125-point k-mesh for the density of states): 30 s on 16 vCPUs (AMD EPYC)."]}}